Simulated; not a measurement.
{"formula": "YMgZr2Ir4", "space_group": "R-3m", "property": "magnetic ground state among collinear orders", "method": {"name": "r²SCAN", "program": "dft", "known_error": "On metals with no moment on V to Ni or in an f shell in our tests, it told rightly whether a magnet has a net moment or is an antiferromagnet in 4 of 7, gave moments to 7 of 18 that have no magnetic order, and made weak magnets' moments several times too large. Its competing phases and elements may have used any of our builds. Put on one zero, their energies agreed within 0.13 meV per atom in nine of ten, but about one magnetic run in fifty ended in another state."}, "notes": ["The moments are spins alone, and a site's is that within a sphere whose radius is about 0.4 of its atom's shortest bond.", "A label such as Ir1 counts that element's sites, in the structure's order.", "The values with spin–orbit coupling rest on a further run, with no atom moved and the spins started along c. All the others leave it out.", "The polarisation is averaged over about 0.1 eV.", "The magnetic orders were compared without spin–orbit coupling, which is strong on Ir, and can change which is lowest."], "caution": "Some of these results are doubtful; see the notes after them.", "values": {"magnetic_order": "ferromagnetic", "kind_of_order_is_decided_in_this_method": true, "net_moment_μB_per_formula_unit": 0.93, "magnetisation_T": 0.077, "site_moments_μB": {"Ir1": 0.27, "Ir2": 0.32}, "spin_polarisation_at_fermi_level_percent": 43, "with_spin_orbit": {"sizes_of_spin_moments_μB": {"Ir": 0.22}, "net_spin_moment_μB_per_formula_unit": 0.71}, "without_it_on_the_same_k_points": {"sizes_of_spin_moments_μB": {"Ir": 0.27}, "net_spin_moment_μB_per_formula_unit": 0.88}, "list_of_orders": [{"order": "parallel spins", "energy_meV_per_magnetic_atom": 0}, {"order": "no moments", "energy_meV_per_magnetic_atom": 0.5}]}, "structure": {"cell": {"a": 4.623, "c": 22.914}, "sites": [["Y", "3a", 0, 0, 0], ["Mg", "3b", 0, 0, 0.5], ["Zr", "6c", 0, 0, 0.2449], ["Ir", "6c", 0, 0, 0.1258], ["Ir", "6c", 0, 0, 0.3779]], "relaxed_in": "r²SCAN", "starting_structure": "a calculated one from the Alexandria database"}, "ground_state": {"method": "r²SCAN", "program": "dft", "energy_above_hull_meV_per_atom": 79}, "notes_on_the_results": {"notes": ["By their coarse meshes of k-points, the list's energies can be several meV off.", "DFT often gives a metal weak moments that the real one lacks, so this one's may not be real.", "This is the lowest state found from 19 collinear starts. The list's distances and energies, per Ir, are from rougher runs with fewer k-points, on the structure relaxed from parallel spins. With the full k-points, and relaxed only where that promised a gain, the best other state lies 5.7 meV per Ir higher.", "Spin–orbit coupling takes the ground state's density of states at the Fermi level from 0.39 to 0.51 per eV per atom."]}}